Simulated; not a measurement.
{"step": "CH3NH2* → CH3NH* + H*", "face": "Pt(111)", "about": "Part of a network of reactions for the thermal atomic layer deposition of Pt on itself. The slab was cut from the crystal at rev-vdW-DF2's lattice (a = 3.954 Å), and is 6.8 Å thick, with its lowest 50% of atoms held. In rev-vdW-DF2's tests of this slab with Cl, CO and an adatom, a finer k-mesh than the energies' moved an energy of adsorption by up to 0.02 eV (1.5%), a wider cell (where the site was the same) by 0.03 eV (1.7%), and more held layers by 0.04 eV (2.7%), where the percentages are of those energies' mean size.", "method": "Plane-wave PAW DFT in our DFT code. rev-vdW-DF2 made the structures and vibrations, from starts that learned potentials proposed, and r²SCAN+rVV10, optB88-vdW and RPBE are single points on those structures. optB88-vdW is close kin to rev-vdW-DF2, so their agreement shows little, and RPBE has no dispersion, so it binds large fragments too weakly. A star marks what is adsorbed. Each fragment is alone in its cell on a clean face, where a film that grows is crowded and rough. Energies are electronic, with no zero-point energy unless they say so. The slab is Pt76, with its lowest 38 atoms held, in a cell of 1.29 nm² by 25 Å, with a dipole correction. Its k-mesh is 2×2 shifted for structures and 3×3 shifted for energies, which are extrapolated from a Gaussian smearing of 0.2 eV. Each energy had a search for lower electronic states. rev-vdW-DF2's also tested for a magnet, and the other methods have spin only where it found one. Wavenumbers are with the slab held still, so by the reduced mass the stretch of a bond to one of its atoms is too low, by up to about half where that atom is much the lighter. Reactants and products are each at their lowest found, and apart, from runs that aren't among those timed here. Free molecules and solids were relaxed in rev-vdW-DF2 too, in cells and meshes of their own, and each method has one cutoff for them and the slab. Atoms count as bonded within 1.22 times the sum of their covalent radii plus 0.1 Å, and hollows of different stacking aren't told apart.", "search": "The learned potential PET-MAD began 18 scans and 40 guesses with the bonds half made, and refined the lowest, which it also tried at 24 other places. Another learned potential climbed from 32 copies of the lowest tops. DFT tried 1 of the lowest paths, and a lower one may exist. Moves between sites and conformers are taken to be faster than the step. One calculator jumped between all these structures, which is the likely cause of any warning on its trajectory's energy.", "known_errors": ["Against 15 barriers of small molecules on Ru, Rh, Ir and NiAl, derived from measurements (three are those of functionals that match molecular beams, one of them RPBE), the mean absolute error was 0.41 eV (46% of the mean size) in rev-vdW-DF2, 0.50 (55%) in r²SCAN+rVV10, 0.35 (39%) in optB88-vdW and 0.16 (18%) in RPBE. On average rev-vdW-DF2 put the 7 from the gas 0.56 eV (77%) too low, the 5 splittings on the surface 0.29 eV (31%) too low and the 3 recombinations 0.28 eV (22%) too high. In rev-vdW-DF2, 29 differences between them of over 0.2 eV (0.87 on average) were 58% off, and 86% had the right sign. So rev-vdW-DF2 missed our pass mark (0.2 eV and 25%, with differences under 50% off and 85% right in sign). RPBE met it. Trends between faces are barely tested. No measured case had a halogen, a precursor or a large ligand, or was on Mo or a silicide.", "A random 162 steps were searched again on PET-MAD alone, about three times as hard and from another seed. In rev-vdW-DF2 its top was over 0.1 eV lower (about 14% of a typical barrier) in 24, and that much higher in 11. Only 10 of the lower ones were converged saddles that lead to the products, and those were at most 0.5 eV lower.", "As a test of the program alone, VASP made r²SCAN+rVV10 single points on the same structures for 1099 steps of smaller fragments without spin. Its barriers differed from our DFT code's by a mean 0.004 eV (0.6% of their mean size), and by at most 0.03."], "outcome": "The top is a saddle that was converged on DFT's forces, with a negative curvature along its mode. DFT relaxations from its two sides gave the structures before and after it. Those could stop at 0.05 eV/Å, so either may be a shelf and no true minimum.", "top_above_the_reactants_eV": {"rev-vdW-DF2": 1.32, "r²SCAN+rVV10": 1.37, "optB88-vdW": 1.33, "RPBE": 1.35, "range": "0.05 eV, 4% of their mean size (0.05 eV without RPBE)"}, "top_above_the_free_molecule_eV": {"rev-vdW-DF2": -0.12, "r²SCAN+rVV10": -0.28, "optB88-vdW": -0.1, "RPBE": 0.7, "range": "0.98 eV, 327% of their mean size (0.18 eV without RPBE)", "signs": "differ, but only by RPBE's"}, "reaction_energy_eV": {"rev-vdW-DF2": 0.54, "r²SCAN+rVV10": 0.44, "optB88-vdW": 0.63, "RPBE": 0.74, "range": "0.30 eV, 51% of their mean size (0.19 eV without RPBE)", "signs": "agree"}, "rates": {"about": "By transition-state theory, at kT/h over the highest in free energy of the top and the two sides, with no tunnelling, diffusion or count of equivalent paths. Where two fragments meet, a constant is per site, and is to be multiplied by both coverages. The adsorbate's atoms vibrate harmonically on a rigid slab, with imaginary modes and those under 50 cm⁻¹ raised to that, which understates the entropy of what is loosely bound.", "°C": [200, 300, 400], "forward": {"rev-vdW-DF2_zero_point_change_to_the_top_eV": -0.23, "rev-vdW-DF2_prefactor_over_the_top_at_300_°C_per_s": "7.6e+12", "log10_rate_constant_per_s": {"rev-vdW-DF2": [1.2, 3.3, 4.8], "r²SCAN+rVV10": [0.7, 2.9, 4.5], "optB88-vdW": [1.1, 3.2, 4.7], "RPBE": [0.9, 3.0, 4.6], "range": [0.5, 0.4, 0.3], "range_without_RPBE": [0.5, 0.4, 0.3]}}, "backward": {"rev-vdW-DF2_zero_point_change_to_the_top_eV": -0.03, "rev-vdW-DF2_prefactor_over_the_top_at_300_°C_per_s": "5.4e+13", "log10_rate_constant_per_s": {"rev-vdW-DF2": [5.7, 7.2, 8.2], "r²SCAN+rVV10": [4.1, 5.8, 7.1], "optB88-vdW": [6.5, 7.8, 8.8], "RPBE": [7.4, 8.6, 9.4], "range": [3.3, 2.8, 2.3], "range_without_RPBE": [2.4, 2.0, 1.7]}}, "from_the_gas": {"about": "Of an ideal gas that is trapped at every collision, and then either leaves or takes this step, on 15 sites a nm².", "collisions_per_site_and_s_at_10_Pa": [14000.0, 13000.0, 12000.0], "log10_chance_per_collision": {"rev-vdW-DF2": [-1.3, -1.6, -1.8], "r²SCAN+rVV10": [-0.1, -0.4, -0.7], "optB88-vdW": [-1.4, -1.7, -1.9], "RPBE": [-10.0, -8.8, -7.9], "range": [9.9, 8.4, 7.2], "range_without_RPBE": [1.3, 1.3, 1.2]}}}, "in_rev-vdW-DF2": {"apart": {"CH3NH2*": "N to 1 Pt", "CH3NH*": "N to 2 Pt", "H*": "H to 3 Pt"}, "along_the_path": {"before": {"eV_against_the_top_on_the_structures_mesh": -1.32, "parting_N5–H7_Å": 1.03, "bonded": "N to 1 Pt"}, "top": {"eV_against_the_top_on_the_structures_mesh": 0.0, "parting_N5–H7_Å": 1.9, "bonded": "N to 1 Pt; H to 1 Pt"}, "after": {"eV_against_the_top_on_the_structures_mesh": -0.19, "parting_N5–H7_Å": 3.14, "bonded": "N to 1 Pt; H to 1 Pt"}}, "at_the_top": {"bonds_to_the_slab_Å": {"N5–Pt(s)": [2.01], "H7–Pt(s)": [1.61]}, "own_bonds_Å": {"C1–H2": 1.1, "C1–H3": 1.11, "C1–H4": 1.1, "C1–N5": 1.45, "N5–H6": 1.02}, "bader_charge_e": 0.03, "bader_charges_e": {"C1": 0.34, "H2": 0.03, "H3": 0.02, "H4": 0.02, "N5": -0.86, "H6": 0.37, "H7": 0.12}, "work_function_eV": {"clean": 5.95, "with_it": 5.37}, "d_band_centre_of_the_bonded_atoms_when_clean_eV": -2.18, "largest_move_of_a_slab_atom_Å": 0.16, "wavenumbers_cm-1": "404i 39 93 167 249 259 436 534 641 1012 1035 1055 1289 1377 1403 1427 1745 2880 2945 2990 3370", "structure_Å": "C1 0.00 0.00 3.01; H2 0.05 1.05 2.70; H3 1.03 -0.40 3.04; H4 -0.42 -0.05 4.04; N5 -0.87 -0.74 2.12; H6 -1.07 -1.68 2.46; H7 -2.52 0.03 1.58; Pt(s) -0.49 -0.80 0.15; Pt(s) -3.10 0.31 0.11"}}, "notes": ["No barrier was sought between the gas and its adsorbed state."], "run_times": ["a search for a fragment's poses with the learned potential PET-MAD (83 atoms): 194 s on 16 vCPUs (AMD EPYC).", "a search for a step's saddles with the learned potential PET-MAD (83 atoms): 1,096 s on 16 vCPUs (AMD EPYC).", "rev-vdW-DF2 search for a saddle and its ends in our DFT code, with the learned potential PET-MAD choosing the steps (83 atoms): 947 s on 16 vCPUs (AMD EPYC).", "rev-vdW-DF2 relaxation of a slab in our DFT code (76 atoms): 85 s on 16 vCPUs (Intel Xeon).", "rev-vdW-DF2 single point on a slab in our DFT code, with a search for lower electronic states, 3 runs (76 to 83 atoms): 26 to 482 s each on 16 vCPUs (AMD EPYC).", "r²SCAN+rVV10 single point on a slab in our DFT code, with a search for lower electronic states, 2 runs (76 to 83 atoms): 201 to 233 s each on 16 vCPUs (AMD EPYC).", "optB88-vdW single point on a slab in our DFT code, with a search for lower electronic states, 2 runs (76 to 83 atoms): 106 to 107 s each on 16 vCPUs (AMD EPYC, Intel Xeon).", "RPBE single point on a slab in our DFT code, with a search for lower electronic states, 2 runs (76 to 83 atoms): 88 s each on 16 vCPUs (AMD EPYC, Intel Xeon).", "searches for saddles and their ends with a learned potential, and not DFT (83 atoms): 16 s on one shared H100.", "rev-vdW-DF2 force constants of an adsorbate by finite differences in our DFT code, 2 runs (83 atoms): 517 to 608 s each on 16 vCPUs (AMD EPYC, Intel Xeon)."]}